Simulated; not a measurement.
{"formula": "NpH2Br8", "space_group": "C2/m", "property": "band gap", "method": {"name": "HSE06, without phonons or spin–orbit coupling", "program": "dft", "known_error": "We have no test on such magnets, and in our tests on four magnetic dioxides of actinides HSE06 missed the measured gap by 0.3 eV on average."}, "notes": ["Whether the gap is direct is judged in the zone of the magnetic cell, which is twice as large as the crystal's primitive cell and folds its bands.", "Spin–orbit coupling, which is left out, splits a partly filled f shell, and may change this gap markedly.", "The remaining notes are on the crystal's structure and ground state.", "A partly filled 5f shell has several states in r²SCAN, and a calculation can end in one that is up to 0.1 eV per atom above the lowest, with another gap and another ranking of the magnetic orders.", "The ground state's moments on neptunium are the spins alone, without the orbital moments that spin–orbit coupling brings. The real moments on neptunium, and their order, may be quite different, or they may vanish.", "r²SCAN puts the filled 5f levels of neptunium too high and the empty ones too low, so the real gap may be much wider than r²SCAN's, as it was by 1.5 to 2 eV in our tests of three dioxides.", "r²SCAN+rVV10 can choose the wrong magnetic order, or give one to a crystal that really has none."], "caution": "The crystal's structure or ground state is in some doubt; see the notes after the results.", "values": {"band_gap_eV": 1.66, "gap_type": "indirect", "least_direct_gap_eV": 1.78, "band_gap_with_spin_orbit_eV": null}, "structure": {"cell": {"a": 13.36, "b": 7.797, "c": 6.321, "beta": 89.69}, "sites": [["Np", "2a", 0, 0, 0], ["H", "4i", 0.2374, 0, 0.2989], ["Br", "4i", 0.1625, 0, 0.769], ["Br", "4i", 0.3442, 0, 0.2903], ["Br", "8j", 0.0784, 0.2373, 0.2413]], "relaxed_in": "r²SCAN+rVV10", "starting_structure": "a calculated one from the Open Quantum Materials Database"}, "ground_state": {"method": "r²SCAN+rVV10", "program": "dft", "energy_above_hull_meV_per_atom": 46, "band_gap_eV": 1.15, "band_gap_with_spin_orbit_eV": 1.06, "magnetic_order": "antiferromagnetic"}, "notes_on_the_results": {"notes": ["HSE06 with spin–orbit coupling isn't set up here for magnets. The change that the coupling makes in r²SCAN+rVV10 would leave a gap of 1.57 eV, but what it does to this partly filled shell there needn't hold in HSE06.", "The remaining notes are on the crystal's structure and ground state.", "The crystal's relaxation moved far from the starting structure."]}, "run_times": {"this_property": ["HSE06 single point with band energies (22 atoms, 12 k-points, bands at 8 k-points, spin-polarised): 9.4 min on 32 vCPUs (Intel Xeon).", "PBEsol+U single point, 4 runs (22 atoms, 6 k-points, spin-polarised): 46 to 67 s each on 4 vCPUs (Intel Xeon), summing to 3.8 min.", "PBEsol+U search for the lowest filling of the orbitals (22 atoms, 6 k-points, spin-polarised, light settings): 41 s on 4 vCPUs (Intel Xeon).", "HSE06 single point (22 atoms, 12 k-points, spin-polarised): 4.8 min on 32 vCPUs (Intel Xeon).", "Together these used 7.9 vCPU-hours."]}}